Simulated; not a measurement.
{"formula": "Mg4ZnGa5", "space_group": "P4/mmm", "property": "Bader charges", "method": {"name": "r²SCAN, with Bader's analysis of the density", "program": "our DFT code", "known_error": "In our tests on over 100 crystals, our DFT code's and VASP's mean charges of an element differed by 0.01 e in the median, and by about 0.3 e at most, in perchlorates, where our DFT code's match a calculation with all the electrons."}, "notes": ["Sites are numbered by element in the order of the structure's list, and are given only where an element's atoms differ by 0.05 e or more.", "A Bader charge is not an oxidation state: in a salt it's usually smaller, and in an alloy it also counts how the atoms share the space.", "Our own script averages the atoms' charges, and gives any maximum of the density on a bond between two like atoms of a non-metal or metalloid to those atoms.", "Electrons between the atoms, as in an electride, count as an atom's unless the density has a maximum there."], "caution": "The crystal's structure or ground state is in some doubt; see the notes after the results.", "structure": {"cell": {"a": 3.426, "c": 15.553}, "sites": [["Mg", "2g", 0, 0, 0.1893], ["Mg", "2g", 0, 0, 0.3968], ["Zn", "1a", 0, 0, 0], ["Ga", "1d", 0.5, 0.5, 0.5], ["Ga", "2h", 0.5, 0.5, 0.0864], ["Ga", "2h", 0.5, 0.5, 0.2937]], "relaxed_in": "r²SCAN", "starting_structure": "a calculated one from the Alexandria database"}, "values": {"mean_charges_e": {"Mg": 1.55, "Zn": -0.15, "Ga": -1.21}, "charges_of_unlike_sites_e": {"Ga1": -1.56, "Ga2": -0.72, "Ga3": -1.51}, "mean_basin_volumes_Å3": {"Mg": 6.6, "Zn": 16.8, "Ga": 27.9}}, "ground_state": {"method": "r²SCAN", "program": "our DFT code", "energy_above_hull_meV_per_atom": 99, "magnetic_order": "none"}, "notes_on_the_results": {"notes": ["The remaining notes are on the crystal's structure and ground state.", "Started from a learned potential's guess instead, DFT relaxes the crystal into another form, with space group P4/mmm and 17.88 Å³ per atom, which is 10 meV per atom lower, and which the energy above the hull doesn't count."]}, "run_times": {"this_property": ["Our DFT code, r²SCAN single point with Bader charges (10 atoms, 484 k-points): 23 s on 4 vCPUs (AMD EPYC)."]}}